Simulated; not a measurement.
{"material": "amorphous Ti₆₀Zr₄₀ oxide", "nominal_atomic_percent": {"O": 66.67, "Ti": 20.0, "Zr": 13.33}, "how_its_cells_were_made": "The learned potential PET-MAD-S 1.6 cooled 6 melts of about 100 atoms (starting temperature 3300 to 3900 K) at 73 to 85 K/ps, with its pressure corrected to DFT's, to 45% of their starting temperature, and then to 300 K in a few ps. VASP, in r²SCAN+rVV10 without spin, then relaxed each glass's atoms and volume at 0 K. Springs kept the hot anions from pairing. So fast a quench leaves more disorder than a real glass has, and the composition may really crystallise or unmix.", "cell": "Number 2 of 6. One cell's values scatter about the glass's.", "atoms_in_the_cell": {"O": 68, "Ti": 20, "Zr": 14}, "structure": {"method": "A learned potential's quench, last relaxed in r²SCAN+rVV10 by our DFT code.", "cubic_cell_side_angstrom": 10.57, "positions_angstrom": {"O": [[7.73, 9.07, 8.55], [1.2, 0.7, 0.2], [6.96, 10.44, 0.14], [2.6, 1.13, 2.84], [6.19, 7.45, 9.74], [2.54, 8.24, 2.75], [7.31, 4.04, 7.93], [8.32, 6.62, 1.19], [5.49, 1.59, 4.33], [0.27, 6.64, 1.74], [9.61, 7.42, 9.78], [3.71, 5.7, 6.31], [1.02, 3.1, 1.55], [7.14, 2.21, 10.04], [0.63, 3.94, 4.23], [5.1, 7.52, 4.18], [4.88, 4.9, 8.81], [3.97, 10.13, 1.29], [7.34, 2.98, 5.08], [6.78, 4.86, 0.05], [1.19, 3.08, 9.53], [1.44, 9.03, 8.2], [4.97, 9.98, 3.55], [1.54, 1.24, 6.9], [3.7, 2.3, 9.17], [6.24, 9.8, 6.01], [5.73, 7.13, 6.76], [7.86, 7.61, 4.23], [4.33, 7.14, 1.13], [9.4, 9.84, 10.11], [9.67, 4.92, 8.85], [4.96, 3.03, 6.84], [2.04, 7.11, 5.33], [2.8, 3.16, 5.22], [1.93, 8.4, 0.23], [9.94, 10.56, 7.89], [9.01, 8.92, 2.05], [3.71, 4.81, 0.61], [9.45, 2.37, 9.21], [3.92, 0.72, 6.6], [6.21, 5.39, 2.64], [9.96, 2.85, 6.55], [10.31, 5.42, 6.01], [9.25, 1.36, 1.34], [5.49, 4.79, 4.87], [3.37, 6.65, 9.29], [8.83, 10.11, 4.7], [9.23, 4.23, 0.62], [9.8, 1.79, 4.1], [1.34, 5.54, 10.37], [4.29, 3.07, 2.92], [7.28, 3.09, 2.35], [8.04, 1.14, 6.9], [7.71, 5.63, 5.74], [7.45, 0.39, 2.82], [6.03, 0.54, 8.29], [8.78, 5.29, 3.34], [2.52, 5.3, 3.17], [3.69, 8.58, 7.28], [1.87, 4.14, 7.44], [5.38, 1.59, 1.26], [10.37, 7.54, 4.29], [6.43, 8.51, 2.01], [0.55, 9.97, 3.03], [9.53, 7.9, 7.07], [4.34, 9.54, 9.4], [0.76, 9.79, 5.66], [3.04, 9.28, 5.08]], "Ti": [[2.9, 8.34, 9.23], [7.81, 4.83, 1.75], [4.68, 8.57, 2.29], [5.22, 5.99, 10.32], [10.13, 5.88, 0.04], [1.43, 8.63, 4.32], [10.12, 8.88, 8.59], [2.39, 10.07, 6.65], [5.95, 3.37, 3.74], [6.49, 6.24, 4.2], [3.92, 7.46, 5.8], [4.41, 1.04, 2.79], [0.18, 2.17, 0.29], [0.07, 3.58, 8.12], [7.34, 1.41, 1.29], [9.38, 7.28, 2.69], [9.43, 0.32, 3.06], [8.0, 3.82, 9.51], [9.2, 6.88, 5.71], [3.09, 2.36, 6.82]], "Zr": [[1.8, 5.09, 5.52], [5.79, 4.98, 6.94], [9.94, 0.8, 6.05], [2.92, 4.3, 9.45], [1.91, 10.0, 1.51], [6.13, 1.43, 6.29], [6.9, 9.44, 4.12], [5.85, 8.87, 7.92], [7.87, 8.51, 0.19], [2.41, 6.37, 1.47], [2.22, 3.24, 3.11], [8.16, 0.59, 8.91], [4.89, 0.89, 9.97], [9.24, 3.85, 4.87]]}}, "density": {"method": "The volume that VASP's r²SCAN+rVV10 gave after the learned potential's quench.", "known_error": "It was 4% from the measured density (root mean square) in 45 oxide glasses and dense films.", "g_per_cm3": 4.67}, "thermal_conductivity": {"method": "Calculated by the harmonic theory of Allen and Feldman, in r²SCAN+rVV10 without spin, by our plane-wave PAW DFT code. That relaxed the cell's atoms again at its volume, to 0.003 eV/Å, and found its force constants by perturbation theory, at 500 eV and Γ. They were interpolated to 4×4×4 wavevectors, with the long-ranged forces of the Born charges. A mode's diffusivity sums its couplings to the others by the heat flux, and we gave that sum's delta function a Gaussian's standard deviation of 1.2 meV, which is four spacings of the lower half of the modes. The modes have Bose–Einstein statistics, and the structure is frozen at every temperature. Anharmonicity, the long free paths of sound waves, any electrons' heat and a film's interfaces are left out.", "known_error": "It usually reads low, and it failed its check on films. For about 55 bulk oxide glasses at room temperature, it gave a median 0.8 of the measured value, and 0.65 to 1.1 for eight in ten. About a quarter of those were measured as diffusivities, which we multiplied by our own heat capacities. For 19 oxide and nitride films the median was 0.8 too, but that range was 0.5 to 1.6, and it predicted the changes between one laboratory's films no better than assuming none. In–Zn and In–Ga–Zn oxides read 0.45 to 0.75, and no oxide of Hf or Zr could be checked. Other temperatures are nearly unchecked, and the cold values can be much lower still, as Si₃N₄'s was at 100 K.", "at_300_k_w_per_m_k": 1.12, "along_x_y_and_z_at_300_k_w_per_m_k": [1.13, 1.12, 1.12], "by_temperature_w_per_m_k": {"100 K": 0.499, "150 K": 0.738, "200 K": 0.912, "250 K": 1.04, "300 K": 1.12, "400 K": 1.23, "500 K": 1.29, "600 K": 1.33}}, "dielectric_response": {"method": "Perturbation theory in r²SCAN+rVV10 by our DFT code, on a shifted 2×2×2 mesh, with the ions' part from the harmonic modes at Γ. One soft mode can dominate that part in a cell.", "known_error": "These weren't themselves checked against measurements. In 356 oxide cells both constants were a median 2% above those of a method in VASP, whose static constant erred by about 25% against measured oxides. That one was 1.6 to 1.8 times too high for five of nine films with much La or Zr, and only 0.4 to 0.6 of the four highest measured constants, those of Nb₂O₅, SrTa₂O₆, LaLuO₃ and a bismuth borate.", "electronic_dielectric_constant": 5.28, "static_dielectric_constant": 28.0, "mean_born_charges_e": {"O": -2.62, "Ti": 5.03, "Zr": 5.55}}, "run_times": ["r²SCAN+rVV10 relaxation, perturbation theory with a field and Allen–Feldman sums in our DFT code (102 atoms): 566 s on 16 vCPUs (AMD EPYC)."]}